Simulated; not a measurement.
{"formula": "Co2TiSn", "space_group": "Fm-3m", "property": "vacancy", "of": {"defect": "Ti vacancy", "ends_as": "Co on Ti's site beside a vacancy of Co", "charge": 0}, "method": {"name": "r²SCAN supercell, relaxed in a fixed cell", "program": "dft", "known_error": "In 25 pure metals the vacancy's energy was 0.3 eV from the measured one on average and up to 1.1 eV off; no alloy or metallic compound was checked, and of magnetic compounds only two oxides, whose O vacancies were 0.3 and 0.9 eV too high."}, "notes": ["It is in a ferromagnetic supercell of 64 atoms that repeats every 10.5 Å.", "In the compound the chemical potential of Ti is at most its element's, and wherever it is lower, the vacancy costs less by as much.", "The values leave out spin–orbit coupling.", "The remaining notes are on the crystal's structure and ground state.", "r²SCAN can give a metal moments that are too large, or that the real one lacks, and can choose the wrong order."], "values": {"formation_energy_with_its_atom_put_in_its_element_eV": 3.23, "the_same_with_no_atom_moved_eV": 3.95, "element_as": "ω-Ti (space group P6/mmm, lower in r²SCAN than its usual form)", "change_of_net_moment_muB": -1.6}, "structure": {"cell": {"a": 6.056}, "sites": [["Co", "8c", 0.25, 0.25, 0.25], ["Ti", "4a", 0, 0, 0], ["Sn", "4b", 0.5, 0.5, 0.5]], "relaxed_in": "r²SCAN", "starting_structure": "a measured one from the Crystallography Open Database"}, "ground_state": {"method": "r²SCAN", "program": "dft", "energy_above_hull_meV_per_atom": 0, "magnetic_order": "ferromagnetic"}, "notes_on_the_results": {"notes": ["Relaxing moves the nearest atoms: 8 Co by between 2.56 Å inwards and 0.07 Å outwards; 6 Sn by 0.06 Å inwards on average. One Co atom moves into the empty site and leaves its own, so the defect is an antisite beside a vacancy of Co. The distances that shorten by 0.4 Å or more, to under 3.6 Å, are 3 Co–Co from 4.28 to 2.63 Å, 1 Co–Co from 5.25 to 2.75 Å and 3 Co–Sn from 5.02 to 3.04 Å.", "A learned potential (PET-OMat) gave DFT its first guess. It also pushed the atoms around this vacancy to look for other minima, and the lowest that it reached in that way led DFT to the form that counts. Such a search can miss a still lower one. Also relaxed: the same site from its first guess, 0.21 eV higher (its largest move is Co's 0.10 Å). That comparison is only on the relaxation's coarser k-points."]}, "run_times": {"this_property": ["The learned potential PET-OMat, relaxations of a supercell with a vacancy (63 atoms, 1 defect position): 44 s on 16 vCPUs (AMD EPYC).", "r²SCAN relaxation in a fixed cell, 3 runs (3×3×3 k-mesh, spin-polarised, 4 steps): from 34 s (63 atoms) to 97 s (64 atoms) on 16 vCPUs (AMD EPYC), summing to 3.6 min.", "r²SCAN single point, 2 runs (4 atoms, spin-polarised): 5 s (432 k-points) and 10 s (3,456 k-points) on 4 vCPUs (AMD EPYC).", "r²SCAN single point, 2 runs (63 atoms, spin-polarised): 64 s (3×3×3 k-mesh) and 5.3 min (6×6×6 k-mesh) on 16 vCPUs (AMD EPYC).", "Together these used 2.9 vCPU-hours.", "Its runs, timed or not, include those on the perfect crystal, but not any shared ones behind its element's energy."]}}